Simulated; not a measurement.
{"formula": "Ca3Pt2P4", "space_group": "C2/m", "property": "orbital make-up of the electronic states", "method": {"name": "r²SCAN, with Löwdin's projections of the states", "program": "our DFT code", "known_error": "In our tests on 61 crystals, our DFT code and VASP agreed within 0.05 eV on a centre and 1 point on a share nine times in ten, but another choice of orbitals often changes a share by 10 to 60% of itself, and typically moves a centre by 0.1 eV, or by 0.3 for an early metal's d and 0.7 for a metal's p."}, "notes": ["Our DFT code projects the states on free atoms' orbitals, made orthogonal by Löwdin's method, and our own script averages over energy, so counts and shares are approximate.", "A shell's centre is the mean energy of the middle 80% of its filled states, over all its element's atoms, and its marks are the means around their 10% and 90% points. Its count includes its share of the bonds, so a formally empty shell has one too.", "Energies are from the Fermi level, and states are counted down to −12 eV, or −17 for P 3p. A shell may have gaps between its marks, so its centre is a mean and needn't be a level. Weight in a distant band can pull a mark far out, and the centre too.", "Densities of states are of both spins, and are converged to about 5%, except beside narrow peaks and in dips. Those at the Fermi level are averaged over about 0.1 eV, so beside a steep edge they take in its tail.", "The rest of the states lies in shells that aren't named, such as most elements' outer s, or in no orbital, as between the atoms. Most metals' empty p shells aren't projected on, so their neighbours' counts and shares take in part of that weight.", "The empty d shell of Ca is projected on for the shares, and not for the counts.", "The d shell of Ca is wide enough to take in part of the neighbours' states, so its weight at the Fermi level can be too high.", "These states are calculated without spin–orbit coupling, which would split Pt 5d."], "values": {"filled_shells": {"Pt 5d": {"electrons_per_atom": 9.1, "centre_eV": -3.94, "lower_mark_eV": -5.9, "upper_mark_eV": -1.9}, "P 3p": {"electrons_per_atom": 4.0, "centre_eV": -4.15, "lower_mark_eV": -7.7, "upper_mark_eV": -1.0}}, "states_at_the_fermi_level_per_eV_per_atom": 0.34, "mean_states_per_eV_per_atom_in_ranges_from_the_fermi_level": {"−1.5 to 0 eV": 0.33, "−0.3 to 0 eV": 0.33, "0 to 0.3 eV": 0.26, "0 to 1.5 eV": 0.25}, "shares_at_the_fermi_level_percent": {"P 3p": 45, "Ca 3d": 23, "Pt 5d": 21, "the rest": 11}, "states_at_the_fermi_level_per_eV_per_atom_of_its_element": {"Ca 3d": 0.23, "Pt 5d": 0.31, "P 3p": 0.35}}, "structure": {"cell": {"a": 10.752, "b": 4.127, "c": 7.953, "beta": 98.03}, "sites": [["Ca", "2a", 0, 0, 0], ["Ca", "4i", 0.3329, 0, 0.3302], ["Pt", "4i", 0.391, 0, 0.7189], ["P", "4i", 0.0531, 0, 0.3886], ["P", "4i", 0.2753, 0, 0.9416]], "relaxed_in": "r²SCAN", "starting_structure": "a calculated one from the Alexandria database"}, "ground_state": {"method": "r²SCAN", "program": "our DFT code", "energy_above_hull_meV_per_atom": 41, "magnetic_order": "none"}, "notes_on_the_results": {"notes": ["Within 1.5 eV of the Fermi level the density of states, per eV and atom and averaged over about 0.1 eV, is highest (0.59) at the lower end of that range. Within 1.5 eV of the Fermi level it is lowest (0.098) at +0.55 eV."]}, "run_times": {"this_property": ["Our DFT code, r²SCAN single point with density of states, 2 runs (9 atoms, 405 k-points, 2,601-point k-mesh for the density of states): 26 to 31 s each on 16 vCPUs (AMD EPYC).", "Of these, the runs added for the analysis of the shells (methods run: r²SCAN) used 6.9 vCPU-minutes.", "Of these, the runs added for the analysis of the Fermi level (methods run: r²SCAN) used 8.3 vCPU-minutes.", "A calculation may also rest on runs that weren't added for it."]}}